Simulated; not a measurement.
{"formula": "YSc9Zr2", "space_group": "P4/mmm", "property": "magnetic ground state among collinear orders", "method": {"name": "r²SCAN", "program": "dft", "known_error": "On metals with no moment on V to Ni or in an f shell in our tests, it told rightly whether a magnet has a net moment or is an antiferromagnet in 4 of 7, gave moments to 7 of 18 that have no magnetic order, and made weak magnets' moments several times too large. Its competing phases and elements may have used any of our builds. Put on one zero, their energies agreed within 0.13 meV per atom in nine of ten, but about one magnetic run in fifty ended in another state."}, "notes": ["The moments are spins alone, and a site's is that within a sphere whose radius is about 0.4 of its atom's shortest bond.", "A label such as Sc1 counts that element's sites, in the structure's order.", "r²SCAN can give a metal moments that are too large, or that the real one lacks, and can choose the wrong order."], "caution": "Some of these results are doubtful; see the notes after them.", "values": {"magnetic_order": "antiferromagnetic", "kind_of_order_is_decided_in_this_method": true, "net_moment_μB_per_formula_unit": 0.0, "site_moments_μB": {"Y": [0.39, -0.39], "Sc1": [0.6, -0.6], "Sc2": [0.5, -0.5], "Sc3": [0.09, -0.09, 0.02, -0.02], "Sc4": [0.59, -0.59, 0.23, -0.23], "Zr": [0.18, -0.18, 0.06, -0.06]}, "list_of_orders": [{"order": "spins opposed in 1/3 of the Sc1–Sc4 pairs at 3.39 Å and all of the Sc2–Sc4 pairs at 4.38 Å (0.1 μB on Y and 0.3 to 0.7 μB on only 6/7 of the Sc)", "energy_meV_per_magnetic_atom": -5.4}, {"order": "spins opposed in none of the Sc4–Y pairs at 3.39 Å, none of the Sc1–Sc4 pairs at 3.39 Å and all of the Sc2–Sc4 pairs at 4.38 Å (0.5 μB on only 5/7 of the Sc)", "energy_meV_per_magnetic_atom": -4.9}, {"order": "parallel spins (0.5 μB on only 3/7 of the Sc)", "energy_meV_per_magnetic_atom": 0}]}, "structure": {"cell": {"a": 4.724, "c": 13.654}, "sites": [["Y", "1a", 0, 0, 0], ["Sc", "1c", 0.5, 0.5, 0], ["Sc", "2e", 0, 0.5, 0.5], ["Sc", "2h", 0.5, 0.5, 0.3379], ["Sc", "4i", 0, 0.5, 0.1798], ["Zr", "2g", 0, 0, 0.3367]], "relaxed_in": "r²SCAN", "starting_structure": "a calculated one from the Alexandria database"}, "ground_state": {"method": "r²SCAN", "program": "dft", "energy_above_hull_meV_per_atom": 81}, "notes_on_the_results": {"notes": ["By their coarse meshes of k-points, the list's energies can be several meV off.", "Spins are parallel out to 3.41 Å, and opposed in all of the Sc2–Sc4 pairs at 4.37 Å and in none of the Sc1–Sc1 pairs at 4.72 Å. That leaves out the Sc atoms with smaller moments. The spins form (001) layers 2.5 to 6.8 Å apart, three up and three down.", "This is the lowest state found from 11 collinear starts. The list's distances and energies, per magnetic atom, are from rougher runs with fewer k-points, on the structure relaxed from parallel spins. The order that ends lowest has half of Sc4–Y at 3.39 Å, half of Sc1–Sc4 at 3.39 Å and all of Sc2–Sc4 at 4.38 Å opposed. With the two compared states relaxed and with the full k-points, this state lies 7.6 meV per magnetic atom below parallel spins. The order that is lowest in the list ends 0.4 meV per magnetic atom above this one. The list leaves out further states, from +4.4 up. The atoms that count as magnetic here are all of the Y and 5/9 of the Sc.", "In its magnetic order, a distortion shifts atoms by up to 0.08 Å, which is averaged out in the structure that is given."]}}